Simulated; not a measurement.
{"formula": "Y3Zn4Sn4", "space_group": "Immm", "property": "relaxed structure and formation energy", "method": {"name": "r²SCAN", "program": "dft", "known_error": "On alloys and other crystals with few anions or none in our tests, it missed measured formation enthalpies by 0.05 eV per atom and volumes by 1.5% on average. Its competing phases and elements may have used any of our builds. Put on one zero, their energies agreed within 0.13 meV per atom in nine of ten, but about one magnetic run in fifty ended in another state."}, "notes": ["A learned potential took the relaxation's first steps, and DFT finished it. No distortion of lower symmetry was looked for, except any that an order of spins or orbitals brings, so the crystal may be unstable against one.", "The values with spin–orbit coupling rest on a further run, with no atom moved. All the others leave it out.", "The hull is built from a list of measured and predicted phases of these elements, in the same method. Most of those were relaxed by a learned potential and then loosely by DFT, which in a few left the potential's cell as it was.", "In our tests the cohesive energies of 22 transition metals missed by 0.4 eV per atom on average, and a compound carries its elements' errors in proportion.", "The states at the Fermi level are averaged over about 0.1 eV.", "A label such as Y1 counts that element's sites, in the structure's order.", "The formation energy is relative to hcp Y (ferromagnetic in r²SCAN, unlike the real metal; the moments lower that metal by about 40 meV per Y atom), hcp Zn and grey Sn.", "Our list of phases has no other structure of this formula, so none was compared.", "r²SCAN puts grey tin, the reference for Sn, about 0.1 eV per atom too far below white tin, the metal (against the real difference in Mehl et al., arXiv:2010.07168). So a metal's formation energy can be about 0.1 eV too high for each Sn atom, as our fit to measured intermetallics also finds, with a wide scatter. That changes its energy above the hull only where elemental Sn is a competing phase."], "values": {"formation_energy_eV_per_atom": -0.435, "energy_above_hull_meV_per_atom": 134, "cohesive_energy_eV_per_atom": 3.28, "band_gap_eV": 0.0, "states_at_fermi_level_per_eV_per_atom": 0.29, "unenhanced_sommerfeld_coefficient_mJ_per_K2_per_mol_of_atoms": 0.67, "density_g_per_cm3": 6.67, "volume_Å3_per_atom": 22.72, "magnetic_order": "none", "formation_energy_with_spin_orbit_eV_per_atom": -0.436, "band_gap_with_spin_orbit_eV": 0.0, "states_at_fermi_level_with_spin_orbit_per_eV_per_atom": 0.29, "dimensions_of_bonding": 3, "is_polar": false, "nearest_neighbours_Å": {"Zn–Sn": 2.52, "Y–Sn": 3.24, "Y–Zn": 3.31}, "neighbours": {"Y1": "4 Zn at 3.31 Å and 8 Sn at 3.35 Å", "Y2": "6 Sn (2 at 3.24 and 4 at 3.30 Å) and 8 Zn (4 at 3.31, 2 at 3.50 and 2 at 3.70 Å)", "Zn1": "4 Sn at 2.70 Å, 4 Zn at 3.05 Å and 4 Y (2 at 3.50 and 2 at 3.70 Å)", "Zn2": "3 Sn (2 at 2.52 and 1 at 2.54 Å) and 6 Y at 3.31 Å", "Sn1": "2 Zn at 2.52 Å, 1 Sn at 2.75 Å and 6 Y (2 at 3.24 and 4 at 3.35 Å)", "Sn2": "5 Zn (1 at 2.54 and 4 at 2.70 Å) and 4 Y at 3.30 Å"}, "lowest_mixture_of_other_formulas": [{"formula": "YZnSn", "space_group": "P6_3/mmc", "share_of_atoms": 0.782, "formation_energy_eV_per_atom": -0.685, "structure_is_from": "the Materials Project"}, {"formula": "Y2Zn17", "space_group": "R-3m", "share_of_atoms": 0.115, "formation_energy_eV_per_atom": -0.283, "structure_is_from": "the Materials Project"}, {"formula": "Sn", "share_of_atoms": 0.103}], "energy_above_that_mixture_meV_per_atom": 134}, "structure": {"cell": {"a": 4.189, "b": 4.435, "c": 26.9}, "sites": [["Y", "2a", 0, 0, 0], ["Y", "4j", 0.5, 0, 0.3571], ["Zn", "4i", 0, 0, 0.2528], ["Zn", "4j", 0.5, 0, 0.0953], ["Sn", "4i", 0, 0, 0.4489], ["Sn", "4j", 0.5, 0, 0.1897]], "relaxed_in": "r²SCAN", "before_relaxation": {"source": "a guess, made by putting other elements into a known structure and scaling its cell", "space_group": "Immm", "cell": {"a": 4.297, "b": 4.371, "c": 26.251}, "sites": [["Y", "2a", 0, 0, 0], ["Y", "4j", 0.5, 0, 0.3566], ["Zn", "4i", 0, 0, 0.2504], ["Zn", "4j", 0.5, 0, 0.094], ["Sn", "4i", 0, 0, 0.4527], ["Sn", "4j", 0.5, 0, 0.1894]]}}, "notes_on_the_results": {"notes": ["No lower state came from starting with parallel spins."]}, "run_times": {"relaxation_and_ground_state": ["The learned potential PET-MAD, first guess at the structure, which DFT may not use (11 atoms): 14 s on 4 vCPUs (AMD EPYC).", "r²SCAN single point, 4 runs (11 atoms): from 12 s (49 k-points, spin-polarised) to 35 s (144 k-points, spin-polarised, light settings) on 4 vCPUs, summing to 99 s.", "r²SCAN single point (11 atoms, 400 k-points): 13 s on 16 vCPUs (Intel Xeon).", "r²SCAN relaxation (11 atoms, 144 k-points, 5 steps): 6 s on 16 vCPUs (AMD EPYC).", "r²SCAN single point with band energies (11 atoms, 200 k-points, bands at 171 k-points): 16 s on 16 vCPUs (Intel Xeon).", "r²SCAN single point with density of states (11 atoms, 147 k-points, 1,176-point k-mesh for the density of states): 17 s on 16 vCPUs (Intel Xeon).", "r²SCAN+SOC single point with density of states (11 atoms, 147 k-points, 1,176-point k-mesh for the density of states): 48 s on 16 vCPUs (Intel Xeon).", "Together these used 34 vCPU-minutes."]}}